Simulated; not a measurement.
{"formula": "NpSiH", "space_group": "Cmcm", "property": "orbital make-up of the electronic states", "method": {"name": "r²SCAN, with Löwdin's projections of the states", "program": "our DFT code", "known_error": "In our tests on 61 crystals, our DFT code and VASP agreed within 0.05 eV on a centre and 1 point on a share nine times in ten, but another choice of orbitals often changes a share by 10 to 60% of itself, and typically moves a centre by 0.1 eV, or by 0.3 for an early metal's d and 0.7 for a metal's p."}, "notes": ["Our DFT code projects the states on free atoms' orbitals, made orthogonal by Löwdin's method, and our own script averages over energy, so counts and shares are approximate.", "A shell's centre is the mean energy of the middle 80% of its filled states, over all its element's atoms, and its marks are the means around their 10% and 90% points. Its count includes its share of the bonds, so a formally empty shell has one too.", "Energies are from the Fermi level, and states are counted down to −12 eV, or −17 for Np 6d and Si 3p. A shell may have gaps between its marks, so its centre is a mean and needn't be a level. Weight in a distant band can pull a mark far out, and the centre too.", "In reality the 5f states of Np are much changed by spin–orbit coupling and by correlation, which are left out, so their figures are only a rough guide.", "Densities of states are of both spins, and are converged to about 5%, except beside narrow peaks and in dips. Those at the Fermi level are averaged over about 0.1 eV, so beside a steep edge they take in its tail.", "The rest of the states lies in shells that aren't named, such as most elements' outer s, or in no orbital, as between the atoms. Most metals' empty p shells aren't projected on, so their neighbours' counts and shares take in part of that weight.", "The d shell of Np is wide enough to take in part of the neighbours' states, so its weight in the filled states and at the Fermi level can be too high.", "The remaining notes are on the crystal's structure and ground state.", "A partly filled 5f shell has several states in r²SCAN, and a calculation can end in one that is up to 0.1 eV per atom above the lowest, with another gap and another ranking of the magnetic orders. In our tests, r²SCAN's volumes for metals with moments on uranium, plutonium or americium ran from 6% too small to 15% too large.", "The ground state's moments on neptunium are the spins alone, without the orbital moments that spin–orbit coupling brings. The real moments on neptunium, and their order, may be quite different, and in many such metals they vanish.", "DFT can miss strong correlation in the 5f bands of neptunium, so the real states at the Fermi level may be quite different.", "r²SCAN can give a metal moments that are too large, or that the real one lacks, and can choose the wrong order."], "caution": "The crystal's structure or ground state is in some doubt; see the notes after the results.", "values": {"filled_shells": {"Np 6d": {"electrons_per_atom": 2.4, "centre_eV": -3.68, "lower_mark_eV": -7.7, "upper_mark_eV": -1.0}, "Np 5f": {"electrons_per_atom": 4.1, "centre_eV": -1.11, "lower_mark_eV": -2.1, "upper_mark_eV": -0.6}, "Si 3p": {"electrons_per_atom": 2.7, "centre_eV": -3.28, "lower_mark_eV": -7.3, "upper_mark_eV": -1.4}, "H 1s": {"electrons_per_atom": 1.0, "centre_eV": -5.09, "lower_mark_eV": -6.4, "upper_mark_eV": -2.9}}, "states_at_the_fermi_level_per_eV_per_atom": 0.22, "mean_states_per_eV_per_atom_in_ranges_from_the_fermi_level": {"−1.5 to 0 eV": 0.98, "−0.3 to 0 eV": 0.2, "0 to 0.3 eV": 0.36, "0 to 1.5 eV": 0.98}, "shares_at_the_fermi_level_percent": {"Np 5f": 51, "Np 6d": 27, "Si 3p": 14, "H 1s": 1, "the rest": 7}, "states_at_the_fermi_level_per_eV_per_atom_of_its_element": {"Np 6d": 0.18, "Np 5f": 0.34, "Si 3p": 0.095, "H 1s": 0.009}}, "structure": {"cell": {"a": 4.137, "b": 11.295, "c": 3.965}, "sites": [["Np", "4c", 0, 0.1511, 0.25], ["Si", "4c", 0, 0.4406, 0.25], ["H", "4c", 0, 0.7443, 0.25]], "relaxed_in": "r²SCAN", "starting_structure": "a calculated one from the Alexandria database"}, "ground_state": {"method": "r²SCAN", "program": "our DFT code", "energy_above_hull_meV_per_atom": 0, "magnetic_order": "ferromagnetic", "kind_of_order_is_decided_in_this_method": false}, "notes_on_the_results": {"notes": ["Within 1.5 eV of the Fermi level the density of states, per eV and atom and averaged over about 0.1 eV, is highest (2.31) at −1.25 eV. It stays above half of that from −1.38 to −0.78 eV. Within 1.5 eV of the Fermi level it is lowest (0.19) at −0.10 eV.", "The remaining notes are on the crystal's structure and ground state.", "The magnetic order is undecided, since the lowest states are too close to rank with confidence.", "Spin–orbit coupling takes the ground state's density of states at the Fermi level from 0.22 to 0.27 per eV per atom."]}, "run_times": {"this_property": ["Our DFT code, r²SCAN single point with density of states (6 atoms, 9×9×9 k-mesh, 17×17×17 k-mesh for the density of states, spin-polarised): 58 s on 16 vCPUs (Intel Xeon)."]}}